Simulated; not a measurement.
{"formula": "Ca2N", "space_group": "R-3m", "property": "relaxed structure and ground state", "method": {"name": "r²SCANh", "program": "dft", "in_general": "The crystal is relaxed with density functional theory in a plane-wave PAW code, using r²SCANh, a hybrid of r²SCAN with a tenth of exact exchange, with spin. DFT starts from a learned potential's guess (PET-MAD or PET-OMat) where that lies near the starting structure, and from the starting structure too where the guess goes far. A few collinear magnetic orders are tried wherever a moment survives, and the relaxation keeps the starting symmetry unless such an order lowers it. All this is at 0 K, for perfectly ordered crystals, without zero-point energy, spin–orbit coupling, a Hubbard U or long-range dispersion forces. Here r²SCAN relaxes each crystal first and searches its magnetic orders. r²SCANh then relaxes it again on a coarser k-mesh, and its energy is corrected to the usual mesh by the change that r²SCAN shows between the two. That leaves an error of about 2 meV per atom in an insulator, and up to 20 in a metal. Where both functionals give a crystal no moments and a gap of over 0.15 eV, and r²SCAN shows that the coarser mesh displaces its structure, that is corrected in the same way."}, "notes": ["r²SCANh began from r²SCAN's result, and ran on a coarser k-mesh. Its energy is corrected to the usual mesh by the change that r²SCAN shows between the two, which in a metal leaves it uncertain by 5 to 20 meV per atom."], "values": {"volume_Å3_per_atom": 24.02, "density_g_per_cm3": 2.17, "formation_energy_eV_per_atom": -0.874, "band_gap_eV": 0.0, "magnetic_order": "none"}, "structure": {"cell": {"a": 3.593, "c": 19.336}, "sites": [["Ca", "6c", 0, 0, 0.2692], ["N", "3a", 0, 0, 0]], "relaxed_in": "r²SCANh", "starting_structure": "a measured one from the Crystallography Open Database", "before_relaxation": {"space_group": "R-3m", "cell": {"a": 3.627, "c": 18.972}, "sites": [["Ca", "6c", 0, 0, 0.2663], ["N", "3a", 0, 0, 0]]}}, "measured": ["Measured at 298 K: a = 3.627 Å and c = 18.972 Å (Baker et al., Acta Crystallographica E, 2001; COD 2200084). The relaxed volume is the same. In the measured cell, the relaxed fractional coordinates put every atom within 0.06 Å of its measured place."], "notes_on_the_results": {"notes": ["Relaxed Ca₂N: space group R-3m, 3 atoms in the primitive cell, 24.02 Å³ per atom, 2.17 g/cm³", "Neighbours: Ca has 3 N at 2.42 Å [CaN₃, with angles of 96°]. N has 6 Ca at 2.42 Å [NCa₆ octahedron, angles 84 to 96°]. The shortest Ca–Ca distance is 3.23 Å.", "The strongest bonds, judged by their lengths, form layers, and the shortest contact between those is Ca–Ca at 4.47 Å.", "Formation energy: −0.874 eV per atom, from fcc Ca (space group Fm-3m) and N₂ molecules.", "Magnetism: no moments.", "r²SCAN had relaxed the crystal to 23.97 Å³ per atom.", "Band gap (r²SCANh): none, so it is a metal."]}, "run_times": {"this_calculation": ["r²SCAN single point, 5 runs (3 atoms): from 3 s (432 k-points) to 7 s (3,200 k-points) on 4 vCPUs, summing to 27 s.", "r²SCAN relaxation (3 atoms, 578 k-points, spin-polarised, 6 steps): 10 s on 4 vCPUs (AMD EPYC).", "r²SCAN relaxation (3 atoms, 3,200 k-points, 5 steps): 8 s on 16 vCPUs (AMD EPYC).", "r²SCANh relaxation (3 atoms, 432 k-points, 4 steps): 72 s on 16 vCPUs (AMD EPYC).", "Together these used 24 vCPU-minutes."]}}